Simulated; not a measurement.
{"title": "In (second layer) + Si (top layer) → In (top layer) + Si (second layer), on Si(001)-2×1, strained by −3.0% in its plane", "sort": "direct exchange between the top two layers", "process": "epitaxy on Si from the vapour, or its doping, pretreatment or contamination", "equation": "In (second layer) + Si (top layer) → In (top layer) + Si (second layer)", "surface": "Si(001)-2×1, strained by −3.0% in its plane: rows of dimers, eight to a cell. It is clean.", "series": [{"series": "direct exchange between the top two layers, as the dopant changes (crystal: Si; face: (001)-2×1; cover: none; strain: strained by −3.0% in its plane)", "what_changes": "the dopant", "here": "In"}, {"series": "direct exchange between the top two layers, as the strain changes (dopant: In; crystal: Si; face: (001)-2×1; cover: none)", "what_changes": "the strain", "here": "strained by −3.0% in its plane"}], "method": {"slab": "The slab has 7 atomic layers, and was built, before its strain, at the bulk's r²SCAN+rVV10 lattice constants. Its lowest two layers are held, as is the underside's ending of H. The top's reconstruction and cover were chosen, and weren't tested against others. For this record DFT relaxed all but the 64 held atoms of the slab's 144 (InSi₁₁₁H₃₂), in a periodic cell of 14.91 by 14.91 Å at 90° (2.22 nm²) that is 22.5 Å high.", "dft": "Plane-wave PAW DFT in our DFT code, with a cutoff of 510 eV (around which the plane waves fade out), the single k-point (0.25, 0.25), Gaussian smearing of 0.02 eV and a dipole correction. Structures were converged on r²SCAN+rVV10's own forces, to 0.03 eV/Å unless a doubt says otherwise, by our optimiser, in which a learned potential only chooses the next point. Each energy is then a single point with a search for lower electronic states, magnetic ones included. The values in HSE06-D3(BJ), rev-vdW-DF2 and RPBE are such single points on r²SCAN+rVV10's structures, and not those methods' own minima or saddles. RPBE has no dispersion term, so can put a state that dispersion binds, as it does a large adsorbed molecule, far too high.", "search": "Paths were searched with the potential PET-MAD (PET-MAD-S 1.6, learned from r²SCAN without spin), with D3(BJ) added. It relaxed 48 chains of images to 2 given ends, and found 47 paths, repeats included. 3 of the lowest paths were then tried in DFT. The record gives one that runs downhill from the gas if there is one, and otherwise the lowest, preferring those without side reactions. Each saddle has a negative curvature in DFT, and was followed down on both sides. A lower path, or another reaction altogether, may exist.", "zero_point_terms": "They are harmonic, from the vibrations of 7 atoms at and around the reacting bonds, with all the others held. Each is for r²SCAN+rVV10's own states, and needn't suit a method whose value is between others.", "warnings": "The optimiser's points go through the program's interface for dynamics, which can warn of a trajectory's energy whenever the search jumps to an unrelated structure. A real change of electronic state at a given structure shows against its single point, and is then listed as a doubt."}, "known_errors": ["This sort of step hasn't been checked against measurements. Where 17 of our saddles' energies from the gas were set against experiments, mostly for small molecules on silicon and metals, r²SCAN+rVV10 was off by 0.38 eV on average (70% of their mean size), and too low in 16. On the same structures the error was 0.30 eV (55%) in rev-vdW-DF2, 0.28 eV (51%) in RPBE.", "In 94 random steps of this kind, a second search with two to four times the tries found a path more than 0.1 eV lower, or one with no barrier, in 6, where barriers averaged 1.0 eV. Six slower ones hadn't ended, and neither search can find a mechanism that wasn't among its routes.", "On our structures, mostly of non-metals, VASP's single points repeated 133 of r²SCAN+rVV10's barriers to 0.008 eV on average (1% of their mean size), and 159 reaction energies to 0.012 eV (1%). A finer k-mesh moved such values by under 0.01 eV on average (under 1%), and by 0.17 eV at most.", "Energies are electronic ones, extrapolated to no smearing, with no zero-point, thermal or entropy terms and no spin–orbit coupling. They hold for this slab and coverage, and the slab's size wasn't varied for this case."], "doubts": ["Some of these results are doubtful; see the notes after them."], "reacting_bonds": {"site_and_mechanism": "the two bonded atoms swap places directly, with no adatom or vacancy to help"}, "outcome": "4 saddles were found on the path.", "values": [{"quantity": "barrier", "definition": "The energy of saddle 2 less that of intermediate 1. It's the path's largest rise from a minimum to a later saddle. In rev-vdW-DF2 and RPBE, another of the path's saddles or minima gives a larger value, which is the one given.", "eV": {"r²SCAN+rVV10": 0.68, "HSE06-D3(BJ)": 0.75, "rev-vdW-DF2": 0.49, "RPBE": 0.46}, "agreement": "The slab's 3 methods with dispersion span 0.26 eV, or 38% of r²SCAN+rVV10's value.", "zero_point_term_to_add_eV": {"r²SCAN+rVV10": -0.04}}, {"quantity": "reverse barrier", "definition": "The energy of saddle 2 less that of the path's end. It's the largest such rise on the way back from the path's end.", "eV": {"r²SCAN+rVV10": 1.52, "HSE06-D3(BJ)": 1.58, "rev-vdW-DF2": 1.36, "RPBE": 1.35}, "agreement": "The slab's 3 methods with dispersion span 0.22 eV, or 14% of r²SCAN+rVV10's value.", "zero_point_term_to_add_eV": {"r²SCAN+rVV10": -0.03}}, {"quantity": "reaction energy", "definition": "The energy of the path's end less that of the surface before the step. It's negative where the step releases energy. The product is the minimum in which this path ends, and may not be the lowest.", "eV": {"r²SCAN+rVV10": -0.91, "HSE06-D3(BJ)": -0.94, "rev-vdW-DF2": -0.87, "RPBE": -0.89}, "agreement": "The slab's 3 methods with dispersion agree on the sign, and span 0.07 eV, or 8% of r²SCAN+rVV10's value. RPBE, without dispersion, has the same sign as r²SCAN+rVV10.", "zero_point_term_to_add_eV": {"r²SCAN+rVV10": 0.01}}], "rate_constants": {"about": "log₁₀ of rates in s⁻¹ over one saddle at one site, by harmonic transition-state theory. Each takes its method's energies, and r²SCAN+rVV10's quantum vibrations of the atoms that the zero-point terms cover, with those under 50 cm⁻¹ raised to that. The spread is that of the methods with dispersion. It isn't the whole error, since tunnelling, other paths, anharmonic motion and the other atoms' entropy are left out. None is given where a barrier is too low for the theory, or from a molecule that the method binds by under 3kT. They haven't been checked against measurements, and aren't rates of growth or etching.", "tables": [{"of": "From intermediate 1 over saddle 2. In rev-vdW-DF2 and RPBE another saddle or minimum gives a larger rise, so there the step is probably slower.", "rates": [{"celsius": 400, "log10_per_second": {"r²SCAN+rVV10": 8.3, "HSE06-D3(BJ)": 7.8, "rev-vdW-DF2": 10.2, "RPBE": 10.7}, "spread_in_decades": 2.4}, {"celsius": 600, "log10_per_second": {"r²SCAN+rVV10": 9.5, "HSE06-D3(BJ)": 9.1, "rev-vdW-DF2": 10.9, "RPBE": 11.3}, "spread_in_decades": 1.8}, {"celsius": 800, "log10_per_second": {"r²SCAN+rVV10": 10.2, "HSE06-D3(BJ)": 9.9, "rev-vdW-DF2": 11.4, "RPBE": 11.7}, "spread_in_decades": 1.5}, {"celsius": 1000, "log10_per_second": {"r²SCAN+rVV10": 10.7, "HSE06-D3(BJ)": 10.4, "rev-vdW-DF2": 11.7, "RPBE": 12.0}, "spread_in_decades": 1.3}]}, {"of": "Backwards from the path's end over saddle 2.", "rates": [{"celsius": 400, "log10_per_second": {"r²SCAN+rVV10": 2.0, "HSE06-D3(BJ)": 1.5, "rev-vdW-DF2": 3.2, "RPBE": 3.3}, "spread_in_decades": 1.7}, {"celsius": 600, "log10_per_second": {"r²SCAN+rVV10": 4.6, "HSE06-D3(BJ)": 4.2, "rev-vdW-DF2": 5.5, "RPBE": 5.6}, "spread_in_decades": 1.3}, {"celsius": 800, "log10_per_second": {"r²SCAN+rVV10": 6.2, "HSE06-D3(BJ)": 5.9, "rev-vdW-DF2": 7.0, "RPBE": 7.0}, "spread_in_decades": 1.1}, {"celsius": 1000, "log10_per_second": {"r²SCAN+rVV10": 7.3, "HSE06-D3(BJ)": 7.1, "rev-vdW-DF2": 8.0, "RPBE": 8.0}, "spread_in_decades": 0.9}]}]}, "notes": ["Where two minima follow each other on the path, the saddle between them wasn't located. They can differ in conformation or in bonding.", "HSE06-D3(BJ)'s values are less sure, since the program warned of the surface before the step, saddle 1, intermediate 1, saddle 2, saddle 3, saddle 4, intermediate 4 and the path's end (dispersion reference change, gap may close)."], "states": {"about": "All of these are r²SCAN+rVV10's, unless a key names another method. An atom's number is its place in the cell, and a bonded neighbour is any atom within about 1.3 times the sum of the covalent radii, which at a saddle can be a mere contact. Energies count from the surface before the step, with any arriving gas far away. An imaginary wavenumber is from DFT's curvature along a direction that the optimiser's model gave, so its size is a lower limit. Bader's charges are left out where their basins were doubtful, and on a slab with covalent bonds between like atoms, where their signs can mislead. Löwdin's are on another scale, and are too positive by the electrons that their orbitals miss, as their mean shows. Atoms' moments are Hirshfeld's. A slab's gap and edges are those of the whole thin slab at its k-points, surface states and underside included, so they aren't the material's own. Those points omit Γ, so they can overstate even the slab's gap, and serve only to compare states. The dipole is the whole cell's, and is positive where its positive end is on top.", "in_order": [{"state": "the surface before the step", "is": "a minimum", "energy_eV": 0.0, "bonded_neighbours_Å": {"In23": "Si38 2.54, Si7 2.56, Si11 2.58, Si39 2.89", "Si11": "Si12 2.35, Si27 2.35, Si39 2.62, In23 2.58"}, "loewdin_charges_e": {"In23": 0.12, "Si11": 0.17, "mean of all atoms": 0.04}, "moments_muB": {"cell": 1.0, "Si11": 0.21, "In23": 0.12}, "gap_eV": {"r²SCAN+rVV10": 0.35, "HSE06-D3(BJ)": 0.63}, "band_edges_from_the_vacuum_eV": {"r²SCAN+rVV10": {"highest_filled": -5.28, "lowest_empty": -4.93}, "HSE06-D3(BJ)": {"highest_filled": -5.44, "lowest_empty": -4.81}}, "dipole_e_Å": -0.3}, {"state": "the path's start", "is": "a minimum", "energy_eV": 0.0}, {"state": "saddle 1", "is": "a saddle", "energy_eV": 0.05, "imaginary_wavenumber_per_cm": 222, "bonded_neighbours_Å": {"In23": "Si11 2.54, Si7 2.54, Si38 2.55, Si39 3.00", "Si11": "Si12 2.33, Si27 2.33, Si39 2.56, In23 2.54"}, "loewdin_charges_e": {"In23": 0.12, "Si11": 0.09, "mean of all atoms": 0.04}, "moments_muB": {"cell": 1.0, "Si12": 0.24, "Si11": 0.12}, "gap_eV": {"r²SCAN+rVV10": 0.26, "HSE06-D3(BJ)": 0.49}, "dipole_e_Å": -0.28}, {"state": "intermediate 1", "is": "a minimum", "energy_eV": -0.06, "bonded_neighbours_Å": {"In23": "Si11 2.49, Si7 2.53, Si38 2.57, Si39 3.06", "Si11": "Si27 2.32, Si12 2.33, Si39 2.56, In23 2.49"}, "loewdin_charges_e": {"In23": 0.13, "Si11": 0.03, "mean of all atoms": 0.04}, "moments_muB": {"cell": 1.0, "Si12": 0.51}, "gap_eV": {"r²SCAN+rVV10": 0.63, "HSE06-D3(BJ)": 0.96}, "dipole_e_Å": -0.21}, {"state": "saddle 2", "is": "a saddle", "energy_eV": 0.62, "imaginary_wavenumber_per_cm": 115, "bonded_neighbours_Å": {"In23": "Si11 2.47, Si7 2.51, Si38 3.05", "Si11": "Si27 2.35, Si39 2.40, Si12 2.61, Si38 2.75, In23 2.47"}, "loewdin_charges_e": {"In23": 0.32, "Si11": -0.01, "mean of all atoms": 0.04}, "moments_muB": {"cell": 1.0, "Si12": 0.29, "Si8": 0.11}, "gap_eV": {"r²SCAN+rVV10": 0.38, "HSE06-D3(BJ)": 0.59}, "dipole_e_Å": -0.15, "other_bonds_since_the_reactants": "Si11–Si38 formed, and In23–Si38 and In23–Si39 parted"}, {"state": "intermediate 2", "is": "a minimum", "energy_eV": 0.15, "other_bonds_since_the_reactants": "Si11–Si38 and Si12–In23 formed, and Si11–Si12 and In23–Si38 parted"}, {"state": "saddle 3", "is": "a saddle", "energy_eV": 0.19, "imaginary_wavenumber_per_cm": 69, "bonded_neighbours_Å": {"In23": "Si11 2.55, Si7 2.62, Si12 2.73, Si8 3.08, Si24 3.18", "Si11": "Si38 2.34, Si39 2.40, Si27 2.41, In23 2.55"}, "loewdin_charges_e": {"In23": 0.28, "Si11": -0.02, "mean of all atoms": 0.04}, "moments_muB": {"cell": 1.0, "Si12": 0.3, "Si11": 0.14}, "gap_eV": {"r²SCAN+rVV10": 0.35, "HSE06-D3(BJ)": 0.6}, "dipole_e_Å": -0.15, "other_bonds_since_the_reactants": "Si11–Si38, Si12–In23 and In23–Si24 formed, and Si11–Si12 and In23–Si38 parted"}, {"state": "intermediate 3", "is": "a minimum", "energy_eV": 0.11, "other_bonds_since_the_reactants": "Si11–Si38, Si12–In23 and In23–Si24 formed, and Si11–Si12 and In23–Si38 parted"}, {"state": "saddle 4", "is": "a saddle", "energy_eV": 0.15, "imaginary_wavenumber_per_cm": 44, "bonded_neighbours_Å": {"In23": "Si11 2.64, Si12 2.65, Si7 2.83, Si24 3.03, Si8 3.23", "Si11": "Si38 2.35, Si39 2.35, Si27 2.56, In23 2.64"}, "loewdin_charges_e": {"In23": 0.36, "Si11": -0.02, "mean of all atoms": 0.04}, "moments_muB": {"cell": 1.0, "Si8": 0.29}, "gap_eV": {"r²SCAN+rVV10": 0.39, "HSE06-D3(BJ)": 0.6}, "dipole_e_Å": -0.1, "other_bonds_since_the_reactants": "Si11–Si38, Si12–In23 and In23–Si24 formed, and Si11–Si12, In23–Si38 and In23–Si39 parted"}, {"state": "intermediate 4", "is": "a minimum", "energy_eV": -0.14, "bonded_neighbours_Å": {"In23": "Si12 2.81, Si11 2.99, Si7 3.05", "Si11": "Si39 2.32, Si38 2.34, Si7 2.53, Si27 2.80, In23 2.99"}, "loewdin_charges_e": {"In23": 0.21, "Si11": 0.04, "mean of all atoms": 0.04}, "moments_muB": {"cell": 1.0, "Si12": 0.35, "In23": 0.33}, "gap_eV": {"r²SCAN+rVV10": 0.61, "HSE06-D3(BJ)": 0.91}, "dipole_e_Å": -0.11, "other_bonds_since_the_reactants": "Si7–Si11, Si11–Si38 and Si12–In23 formed, and Si11–Si12, In23–Si38 and In23–Si39 parted"}, {"state": "the path's end", "is": "a minimum", "energy_eV": -0.91, "bonded_neighbours_Å": {"In23": "Si12 2.60, Si27 2.62, Si11 2.63", "Si11": "Si38 2.33, Si39 2.33, Si7 2.36, In23 2.63"}, "loewdin_charges_e": {"In23": 0.27, "Si11": 0.01, "mean of all atoms": 0.04}, "moments_muB": {"cell": 1.0, "Si11": 0.15, "Si27": 0.14, "In23": 0.12}, "gap_eV": {"r²SCAN+rVV10": 0.3, "HSE06-D3(BJ)": 0.59}, "dipole_e_Å": -0.24, "other_bonds_since_the_reactants": "Si7–Si11, Si11–Si38, Si12–In23 and In23–Si27 formed, and Si7–In23, Si11–Si12, Si11–Si27 and In23–Si38 parted"}]}, "structures": {"about": "Positions in Å of the reacting groups and the atoms that hold them, with the vacuum along +z. The slab is periodic in its plane, so two bonded atoms may be printed a cell apart. The minima and saddles are r²SCAN+rVV10's.", "the path's start": "Si7 8.22 3.27 15.86; Si8 10.24 3.71 14.77; Si11 8.64 7.27 14.58; Si12 10.77 7.48 15.55; In23 7.22 5.12 14.42; Si24 11.18 5.71 14.04; Si27 7.60 9.26 13.91; Si38 5.49 5.54 12.60; Si39 9.36 5.77 12.57", "saddle 1": "Si7 8.20 3.18 15.86; Si8 10.21 3.68 14.77; Si11 8.49 7.22 14.55; Si12 10.66 7.46 15.36; In23 7.15 5.06 14.52; Si24 11.19 5.64 14.00; Si27 7.61 9.27 13.88; Si38 5.50 5.53 12.62; Si39 9.33 5.79 12.60", "saddle 2": "Si7 8.35 2.73 16.02; Si8 10.24 3.60 14.83; Si11 7.79 6.87 14.06; Si12 10.12 7.37 15.13; In23 7.16 4.81 15.27; Si24 11.18 5.58 14.09; Si27 7.48 9.18 13.77; Si38 5.71 5.67 12.72; Si39 9.32 5.74 12.61", "saddle 3": "Si7 8.49 3.22 16.03; Si8 10.44 3.55 14.83; Si11 7.42 6.62 13.74; Si12 10.93 7.27 15.62; In23 8.62 5.83 15.85; Si24 11.22 5.58 14.03; Si27 7.47 9.03 13.73; Si38 5.57 5.71 12.65; Si39 9.31 5.71 12.57", "saddle 4": "Si7 8.12 3.81 15.50; Si8 10.35 3.72 14.79; Si11 7.50 6.40 13.80; Si12 11.49 7.38 15.61; In23 9.04 6.44 15.93; Si24 11.19 5.70 13.93; Si27 7.53 8.95 13.80; Si38 5.57 5.66 12.67; Si39 9.33 5.75 12.47", "the path's end": "Si7 8.00 3.71 15.52; Si8 10.20 3.77 14.71; Si11 7.53 5.40 13.92; Si12 11.14 7.46 15.68; In23 8.60 7.45 15.16; Si24 11.15 5.75 14.02; Si27 7.52 9.50 13.93; Si38 5.58 5.58 12.67; Si39 9.34 5.61 12.47"}, "notes_on_the_results": {"doubts": ["As relaxed, the surface differs from the surface as it was built and described: it has gained 1 Si–Si bond."]}, "run_times": ["r²SCAN+rVV10 relaxation in our DFT code, with the learned potential PET-MAD choosing the steps, 6 runs (144 atoms): 183 to 492 s each on 16 vCPUs (AMD EPYC).", "r²SCAN+rVV10 single point in our DFT code, with a search for lower electronic states, 16 runs (144 atoms): 117 to 693 s each on 16 vCPUs (AMD EPYC, AMD EPYC 9755, Intel Xeon).", "search for the step's paths with the learned potential PET-MAD and D3(BJ), 2 runs (144 atoms): 3,522 to 5,647 s each on 16 vCPUs (AMD EPYC).", "r²SCAN+rVV10 search for saddles and their ends in our DFT code, with the learned potential PET-MAD choosing the steps, 2 runs (144 atoms): 17,509 to 29,329 s each on 16 vCPUs (AMD EPYC, Intel Xeon).", "search for the lowest product with the learned potential PET-MAD and D3(BJ) (144 atoms): 118 s on 16 vCPUs (AMD EPYC).", "rev-vdW-DF2 single point in our DFT code, with a search for lower electronic states, 2 runs (144 atoms): 215 to 244 s each on 16 vCPUs (AMD EPYC).", "RPBE single point in our DFT code, with a search for lower electronic states, 2 runs (144 atoms): 108 to 315 s each on 16 vCPUs (AMD EPYC, Intel Xeon).", "HSE06-D3(BJ) single point in our DFT code, with a search for lower electronic states, 2 runs (144 atoms): 22 s each on one H100.", "r²SCAN+rVV10 force constants by finite differences in our DFT code, 9 runs (144 atoms): 929 to 1,822 s each on 16 vCPUs (AMD EPYC, AMD EPYC 9755, Intel Xeon).", "rev-vdW-DF2 single points on 7 structures in our DFT code, with a search for lower electronic states (144 atoms): 1,577 s on 16 vCPUs (AMD EPYC 9755).", "RPBE single points on 7 structures in our DFT code, with a search for lower electronic states (144 atoms): 807 s on 16 vCPUs (AMD EPYC).", "HSE06-D3(BJ) single points on 7 structures in our DFT code, with a search for lower electronic states (144 atoms): 143 s on one H100."]}